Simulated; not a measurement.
{"formula": "RbPuTe2", "space_group": "R-3m", "property": "electric field gradients and quadrupole couplings", "method": {"name": "r²SCAN+rVV10", "program": "dft", "known_error": "In our tests on 74 crystals, none a known magnet or with a U, 83 quadrupole couplings lay typically 10% from the measured ones, but small ones can be far off, and in four salts with nearly degenerate d orbitals Fe's Mössbauer splittings were mostly 1.6 to 3 times too large."}, "notes": ["The gradients are for atoms at rest. Vzz is the tensor's principal value of largest size. A coupling is the size of eQVzz/h, for the isotope's tabulated quadrupole moment Q (Stone, IAEA, INDC(NDS)-0833, 2021).", "Spin–orbit coupling is left out, which can move the gradients at and beside Pu and Te. In our tests it moved some heavy elements' by next to nothing, and Bi's in Bi₂Se₃ by over half.", "The gradients are those of the magnetic state, whose order, uneven filling of the orbitals or slight distortion can give a site a gradient or an asymmetry that the structure's symmetry forbids. Where it makes a site's atoms differ, the largest is given. An NQR line leaves out the hyperfine field of that order, which would split it.", "The remaining notes are on the crystal's structure and ground state.", "A partly filled 5f shell has several states in r²SCAN, and a calculation can end in one that is up to 0.1 eV per atom above the lowest, with another gap and another ranking of the magnetic orders.", "r²SCAN+rVV10 can choose the wrong magnetic order, or give one to a crystal that really has none."], "caution": "The crystal's structure or ground state is in some doubt; see the notes after the results.", "structure": {"cell": {"a": 4.621, "c": 25.049}, "sites": [["Rb", "3a", 0, 0, 0], ["Pu", "3b", 0, 0, 0.5], ["Te", "6c", 0, 0, 0.2345]], "relaxed_in": "r²SCAN+rVV10", "starting_structure": "a calculated one from the Alexandria database"}, "values": {"sites": {"Rb": {"Vzz_1e21_V_per_m2": -2.94, "asymmetry": 0.09, "Vzz_axis": "along c", "isotope": "87Rb", "quadrupole_coupling_size_MHz": 9.48, "highest_NQR_line_MHz": 4.75}, "Pu": {"Vzz_1e21_V_per_m2": null}, "Te": {"Vzz_1e21_V_per_m2": -2.24, "asymmetry": 0.06}}}, "ground_state": {"method": "r²SCAN+rVV10", "program": "dft", "energy_above_hull_meV_per_atom": 0, "magnetic_order": "ferromagnetic", "kind_of_order_is_decided_in_this_method": false}, "notes_on_the_results": {"notes": ["In 10²¹ V/m², Vzz comes out as +10.5 (asymmetry 0.12) at Pu. That isn't given as a value, since the f shell may be partly filled, and this calculation can't be relied on for which of its orbitals are filled.", "The remaining notes are on the crystal's structure and ground state.", "The ground state's moments on plutonium are the spins alone, without the orbital moments that spin–orbit coupling brings. The real moments on plutonium, and their order, may be quite different, or they may vanish.", "The magnetic order is undecided, since the lowest states are too close to rank with confidence.", "A distortion to a lower symmetry strains the crystal by up to 1.1%, which is averaged out in the structure that is given.", "In r²SCAN+rVV10, a gap as narrow as this crystal's is often half the real one, or less."]}, "run_times": {"this_property": ["r²SCAN+rVV10 single point with electric field gradients (4 atoms, 256 k-points, spin-polarised): 2.1 min on 4 vCPUs (Intel Xeon)."]}}